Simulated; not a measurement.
{"formula": "MoOCl2", "space_group": "Cm", "property": "band gap", "method": {"name": "HSE06, without phonons or spin–orbit coupling", "program": "dft", "known_error": "In our tests HSE06 left no gap in two magnets that are measured to have one of about 1 eV or more."}, "notes": ["The calculation keeps the crystal's symmetry, so it could miss a gap that needs orbitals or charges to order, or atoms to pair.", "Spin–orbit coupling, which is left out, can open a gap in a partly filled 4d or 5d shell.", "An atomic sphere holds only a third to three quarters of a 4d or 5d ion's spin.", "The remaining notes are on the crystal's structure and ground state.", "The crystal's structure is within 0.1 Å of space group C2/m.", "r²SCAN+U+rVV10 can choose the wrong magnetic order, or give one to a crystal that really has none.", "With a U, an order of the d orbitals can distort a crystal far more than it really does."], "caution": "Some of these results are doubtful; see the notes after them.", "structure": {"cell": {"a": 12.286, "b": 3.785, "c": 7.141, "beta": 106.92}, "sites": [["Mo", "2a", 0, 0, 0], ["Mo", "2a", 0.0007, 0, 0.511], ["O", "2a", 0.4999, 0, 0.9993], ["O", "2a", 0.5008, 0, 0.5117], ["Cl", "2a", 0.1424, 0, 0.328], ["Cl", "2a", 0.149, 0, 0.8287], ["Cl", "2a", 0.8519, 0, 0.6782], ["Cl", "2a", 0.8581, 0, 0.1871]], "relaxed_in": "r²SCAN+U+rVV10 (U = 2.7 eV on Mo)", "starting_structure": "a calculated one from the Open Quantum Materials Database"}, "values": {"band_gap_eV": 0.0, "sizes_of_the_largest_moments_within_atomic_spheres_μB": {"Mo": 1.03}}, "ground_state": {"method": "r²SCAN+U+rVV10", "program": "dft", "energy_above_hull_meV_per_atom": 122, "band_gap_eV": 0.0, "magnetic_order": "antiferromagnetic"}, "notes_on_the_results": {"notes": ["Those differ slightly, which adds to the error of any difference between the runs, and can by itself fail a check.", "The moments change markedly in HSE06: one on Mo is 0.99 μB, against 0.05 μB in r²SCAN+U+rVV10.", "HSE06's run for the gap ends with other moments than the ground state's: the moment on one Mo goes from 0.06 to 0.99 μB.", "The remaining notes are on the crystal's structure and ground state.", "The crystal's relaxation began in space group C2/m with 8 atoms in the primitive cell, and didn't keep that symmetry.", "Another structure of this formula, one from OQMD in space group Immm, lies 64 meV per atom below the crystal.", "Against the structure on which the magnetic orders were first compared, the lowest one's relaxation shifts atoms by up to 0.04 Å.", "The crystal comes out as a metal with its U, which suits insulators: a U favours moments, and an order of charges or orbitals that would open a gap can be missed."]}, "run_times": {"this_property": ["HSE06 single point with band energies (16 atoms, 54 k-points, bands at 6 k-points, spin-polarised): 4.7 min on 16 vCPUs (Intel Xeon).", "PBEsol+U single point (16 atoms, 12 k-points, spin-polarised): 29 s on 4 vCPUs (Intel Xeon).", "PBEsol+U search for the lowest filling of the orbitals (16 atoms, 12 k-points, spin-polarised, light settings): 2.3 min on 4 vCPUs (Intel Xeon).", "PBEsol+U single point (16 atoms, 12 k-points, spin-polarised): 10 s on 4 vCPUs (Intel Xeon).", "HSE06 single point (16 atoms, 54 k-points, spin-polarised): 2.9 min on 16 vCPUs (Intel Xeon).", "Together these used 2.2 vCPU-hours."]}}